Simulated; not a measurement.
{"formula": "SrVF5", "space_group": "C2/c", "property": "electronic permittivity and Born charges", "method": {"name": "HSE06 perturbation theory, with the ions held, on the structure from r²SCAN+U (U = 1 eV on V), in its magnetic order", "program": "dft", "known_error": "In our tests of HSE06 on 15 magnetic insulators, beside four in which it gave no value or didn't finish, the electronic permittivity was typically 6% from the measured one, and no crystal's mean error was much over 10%, except in two compounds of Eu, whose values were 20 and 51% too high."}, "notes": ["The indices and the reflectance, at normal incidence, hold well below the gap and above the vibrations, and the polarisability is by Clausius and Mossotti's relation. A single permittivity is a mean over directions, and the single index and the reflectance follow from the mean electronic permittivity. The principal indices are listed lowest first, and the birefringence is their spread.", "Tensors have x along a and y in the plane of a and b, and a Born tensor is that of the atom at its site's listed position, with a row for each direction of the field. An element's sites are numbered in the structure's order.", "The structure's stability wasn't tested in HSE06.", "The remaining notes are on the crystal's structure and ground state.", "In our tests on five chlorides and bromides, the gap in r²SCAN with a U was up to 1.5 eV too narrow. We have tested no fluoride, whose gap may be several eV too narrow.", "r²SCAN+U can choose the wrong magnetic order, or give one to a crystal that really has none."], "structure": {"cell": {"a": 9.391, "b": 6.699, "c": 7.906, "beta": 115.07}, "sites": [["Sr", "4e", 0, 0.4508, 0.25], ["V", "4a", 0, 0, 0], ["F", "4e", 0, 0.0709, 0.25], ["F", "8f", 0.0108, 0.2859, 0.9711], ["F", "8f", 0.2212, 0.0173, 0.6133]], "relaxed_in": "r²SCAN+U (U = 1 eV on V)", "starting_structure": "a calculated one from the Alexandria database"}, "values": {"electronic_permittivity": 2.09, "refractive_index": 1.44, "principal_refractive_indices": [1.425, 1.447, 1.461], "birefringence": 0.037, "reflectance_below_the_gap": 0.033, "electronic_polarisability_Å3_per_formula_unit": 7.15, "electronic_permittivity_tensor": [[2.12, 0, 0.04], [0, 2.09, 0], [0.04, 0, 2.05]], "born_charges_e": [{"site": "Sr", "mean": 2.52, "tensor": [[2.6, 0, 0.08], [0, 2.55, 0], [0.1, 0, 2.43]]}, {"site": "V", "mean": 3.31, "tensor": [[3.48, -0.13, 0.26], [-0.06, 3.4, 0.03], [0.25, 0.13, 3.06]]}, {"site": "F1", "mean": -1.13, "tensor": [[-0.77, 0, 0.57], [0, -0.89, 0], [0.57, 0, -1.73]]}, {"site": "F2", "mean": -1.18, "tensor": [[-0.72, -0.1, 0.15], [-0.08, -1.85, 0.13], [0.15, 0.14, -0.96]]}, {"site": "F3", "mean": -1.18, "tensor": [[-1.94, -0.11, -0.61], [-0.08, -0.68, -0.05], [-0.61, -0.05, -0.92]]}]}, "ground_state": {"method": "r²SCAN+U", "program": "dft", "energy_above_hull_meV_per_atom": 21, "magnetic_order": "antiferromagnetic"}, "notes_on_the_results": {"notes": ["The remaining notes are on the crystal's structure and ground state.", "The crystal lies 21 meV per atom above another structure of this formula, a measured one (COD 1534687) in space group P2_1/c."]}, "run_times": {"this_property": ["HSE06 single point (14 atoms, 18 k-points, spin-polarised): 2.5 min on 16 vCPUs (Intel Xeon).", "HSE06 DFPT permittivity and Born charges with their ground state (14 atoms, 18 k-points, further k-points of its own for the field's response, spin-polarised): 11 min on 16 vCPUs (Intel Xeon).", "Together these used 3.6 vCPU-hours."]}}